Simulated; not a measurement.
{"formula": "Ba2ZnAl7", "space_group": "P-4m2", "property": "electric field gradients and quadrupole couplings", "method": {"name": "r²SCAN", "program": "dft", "known_error": "In our tests on 74 crystals, 83 quadrupole couplings of various elements lay typically 10% from the measured ones, and within 25% four times in five, though small ones can be far off."}, "notes": ["The gradients are for atoms at rest. Vzz is the tensor's principal value of largest size. A coupling is the size of eQVzz/h, for the isotope's tabulated quadrupole moment Q (Stone, IAEA, INDC(NDS)-0833, 2021). A site's number counts its element's sites in the structure's order."], "caution": "Some of these results are doubtful; see the notes after them.", "values": {"sites": {"Ba": {"Vzz_1e21_V_per_m2": 2.94, "asymmetry": 0.5, "isotope": "137Ba", "quadrupole_coupling_size_MHz": 16.8, "highest_NQR_line_MHz": 8.73}, "Zn": {"Vzz_1e21_V_per_m2": -3.87, "asymmetry": 0.0, "isotope": "67Zn", "quadrupole_coupling_size_MHz": 11.4, "highest_NQR_line_MHz": 3.43}, "Al1": {"Vzz_1e21_V_per_m2": -2.06, "asymmetry": 0.0, "Vzz_axis": "along c", "isotope": "27Al", "quadrupole_coupling_size_MHz": 7.29, "highest_NQR_line_MHz": 2.19}, "Al2": {"Vzz_1e21_V_per_m2": -2.05, "asymmetry": 0.0, "Vzz_axis": "along c", "isotope": "27Al", "quadrupole_coupling_size_MHz": 7.25, "highest_NQR_line_MHz": 2.18}, "Al3": {"Vzz_1e21_V_per_m2": -2.17, "asymmetry": 0.0, "Vzz_axis": "along c", "isotope": "27Al", "quadrupole_coupling_size_MHz": 7.7, "highest_NQR_line_MHz": 2.31}, "Al4": {"Vzz_1e21_V_per_m2": -0.58, "asymmetry": 0.15, "Vzz_axis": "along c (towards a neighbouring Al)", "isotope": "27Al", "quadrupole_coupling_size_MHz": 2.05, "highest_NQR_line_MHz": 0.611}, "Al5": {"Vzz_1e21_V_per_m2": 0.38, "asymmetry": 0.61, "Vzz_axis": "at right angles to c", "isotope": "27Al", "quadrupole_coupling_size_MHz": 1.34, "highest_NQR_line_MHz": 0.379}}}, "structure": {"cell": {"a": 4.535, "c": 11.349}, "sites": [["Ba", "2g", 0, 0.5, 0.248], ["Zn", "1a", 0, 0, 0], ["Al", "1b", 0.5, 0.5, 0], ["Al", "1c", 0.5, 0.5, 0.5], ["Al", "1d", 0, 0, 0.5], ["Al", "2g", 0, 0.5, 0.6331], ["Al", "2g", 0, 0.5, 0.8732]], "relaxed_in": "r²SCAN", "starting_structure": "a calculated one from the Alexandria database"}, "ground_state": {"method": "r²SCAN", "program": "dft", "energy_above_hull_meV_per_atom": 10, "magnetic_order": "none"}, "notes_on_the_results": {"notes": ["By Löwdin's projections, Al1's p orbital along the axis of Vzz holds 0.80 electrons, and the two across it 0.75 each on average; Al2's p orbital along the axis of Vzz holds 0.78 electrons, and the two across it 0.64 each on average; Al3's p orbital along the axis of Vzz holds 0.78 electrons, and the two across it 0.64 each on average. These counts move charge from anions to cations, so they compare only between sites with like neighbours, and to about 0.03 electron. In our tests an imbalance of under 0.2 electron followed the gradient poorly.", "At Ba and Zn, a coarser mesh of k-points may change the gradient by up to a quarter, or by 0.04 × 10²¹ V/m² where it is small."]}, "run_times": {"this_property": ["r²SCAN single point with electric field gradients (10 atoms, 1,620 k-points): 9 s on 16 vCPUs (AMD EPYC).", "r²SCAN single point with electric field gradients (10 atoms, 784 k-points): 30 s on 4 vCPUs (AMD EPYC).", "r²SCAN single point (10 atoms, 384 k-points): 19 s on 4 vCPUs (AMD EPYC).", "Together these used 5.7 vCPU-minutes."]}}